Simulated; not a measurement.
{"formula": "LiCuFeO4", "space_group": "Imma", "property": "effective masses", "method": {"name": "r²SCAN+U without spin–orbit coupling or phonons, as the bare bands' conductivity masses, averaged over each edge's carriers at 300 K", "program": "The DFT code and BoltzTraP2 26.3.1"}, "notes": ["A carrier's mass is the harmonic mean over directions.", "The distance to the next band is the least at one k-point, among the states within 0.1 eV of the edge.", "The masses are averaged over magnetic domains.", "The moments are held in their order, which a real crystal may have lost at 300 K. Another order, even of nearly the same energy, can halve or double a heavy mass.", "These masses can depend strongly on the U, and with the same U two codes differed by a quarter in one of our tests. Real carriers in such a crystal may hop as small polarons, which are left out.", "The remaining notes are on the crystal's structure and ground state.", "r²SCAN binds monovalent Cu in oxides too weakly against divalent Cu and the metal, by about 0.1 eV for each Cu atom in our test against measurement. So it makes Cu₂O unstable against CuO and Cu, though the real one is stable.", "In our tests on oxides, the gap in r²SCAN with a U missed measured ones by 0.5 eV on average, and was about as often too wide as too narrow.", "r²SCAN+U can choose the wrong magnetic order, or give one to a crystal that really has none."], "caution": "Some of these results are doubtful; see the notes after them.", "values": {"electron_mass_mₑ": 2.7, "electron_masses_by_direction_mₑ": {"along b": 1.8, "along a": 1.9, "along c": 34}, "electron_density_of_states_mass_mₑ": 7.5, "effective_density_of_conduction_states_at_300_K_per_cm3": 5.1e+20, "distance_to_the_next_conduction_band_of_its_spin_eV": 0.0, "hole_mass_mₑ": 3.4, "hole_masses_by_direction_mₑ": {"along b": 2.4, "along c": 2.9, "along a": 8.3}, "hole_density_of_states_mass_mₑ": 6.2, "effective_density_of_valence_states_at_300_K_per_cm3": 3.9e+20, "distance_to_the_next_valence_band_of_its_spin_eV": 0.0}, "structure": {"cell": {"a": 5.419, "b": 5.519, "c": 9.664}, "sites": [["Li", "4e", 0, 0.25, 0.6452], ["Cu", "4c", 0.25, 0.25, 0.25], ["Fe", "4a", 0, 0, 0], ["O", "8h", 0, 0.0297, 0.2236], ["O", "8i", 0.2257, 0.25, 0.9892]], "relaxed_in": "r²SCAN+U (U = 2.5 eV on Fe)", "starting_structure": "a calculated one from the Materials Project"}, "ground_state": {"method": "r²SCAN+U", "program": "dft", "energy_above_hull_meV_per_atom": 58, "magnetic_order": "antiferromagnetic"}, "notes_on_the_results": {"notes": ["The gap of these bands, 1.05 eV, is well under HSE06's, 2.43, but HSE06 can overstate the gaps of such compounds, so either may be the nearer.", "The magnetic cell is twice as large as the crystal's primitive cell. That folds the bands, so the next band can be the same one, brought from another wavevector."], "on_the_method": {"known_error": "We have no test on magnets or on bands as narrow as its holes', whose masses depend strongly on the functional and the U, and whose real carriers often hop as small polarons."}}, "run_times": {"this_property": ["r²SCAN+U single point with band energies, 7 runs (28 atoms, 128 k-points, spin-polarised): from 34 s (bands at 1 k-point) to 3.5 min (bands at 272 k-points) on 16 vCPUs (Intel Xeon), summing to 13 min.", "BoltzTraP2, band interpolation and Boltzmann transport (28 atoms, 22 bands, 614 irreducible k-points): 45 s on 4 vCPUs (AMD EPYC).", "Together these used 3.6 vCPU-hours."]}}